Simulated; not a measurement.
{"material": "KTaO₃/Ba₀.₅Pb₀.₅Hf₀.₇₅Ti₀.₂₅O₃ on Ba₀.₅Pb₀.₅Hf₀.₇₅Ti₀.₂₅O₃(001)", "family": "junctions of perovskite oxides", "design": {"substrate": "Ba0.5Pb0.5Hf0.75Ti0.25O3", "face": "001", "first": "KTaO3", "second": "Ba0.5Pb0.5Hf0.75Ti0.25O3"}, "junction": "KTaO₃/Ba₀.₅Pb₀.₅Hf₀.₇₅Ti₀.₂₅O₃ on Ba₀.₅Pb₀.₅Hf₀.₇₅Ti₀.₂₅O₃(001)", "structure": "perovskite", "substrate": "Ba₀.₅Pb₀.₅Hf₀.₇₅Ti₀.₂₅O₃", "face": "(001)", "method": {"program": "dft", "version": "0.2.0 for most permittivities and relaxations of superlattices", "settings": "PAW at 520 eV. Each layer is relaxed in r²SCAN as a strained bulk crystal. Its band edges are those of a dielectric-dependent hybrid, which is PBE0 with its share of exact exchange set once to the inverse of the layer's electronic permittivity in r²SCAN. r²SCAN adds the shifts from a finer k-mesh and from spin–orbit coupling. The potentials at the atoms of an r²SCAN superlattice line up the two layers, whose middles are held while the interfaces relax, and the barriers are the mean of its two interfaces'."}, "check_against_measurements": {"summary": "The barrier for holes was compared with five measured junctions (Schafranek et al., 2011; Treske et al., 2015; Baniecki et al., 2017; Kim et al., 2019; Hoffmann et al., 2026), which are too few for a verdict. Two of the five are photoemission values that their authors think 0.3 and 0.4 eV too small, and two more junctions were left out since laboratories disagree. Its mean error was 0.58 eV in a value, more than the measured values' mean size of 0.34 eV, and 0.43 eV in a change between two junctions, which beats predicting no change (0.73 eV) only through one of the five. Two barriers calculated as 1.1 eV were measured as 0.16 and 0.30 eV, and one calculated as −0.54 eV as 0.15 eV. HSE06, which hadn't been chosen beforehand, did better on the same five, with 0.37 eV in a value and 0.16 eV in a change. The barrier for electrons did worse than predicting no change, with a mean error of 1.2 eV on six junctions, whose values were derived from valence offsets and gaps, or from tunnelling fits that their authors call underestimates (Kim et al., 2017 and 2019; Cho et al., 2021). Alloys and the gaps are unchecked.", "properties": {"barrier for holes": {"bar": "missed, with too few cases, an error in a change of 0.43 eV, against a bar of 0.35 and 0.73 for predicting no change, and an error in a value of 0.58 eV, against a bar of 0.17", "least_change_taken_as_resolved": "0.75 eV"}}, "failed": {"barrier for electrons": "an error in a change of 0.83 eV, against a bar of 0.13 and 0.27 for predicting no change"}}, "warnings": "An alloy is one small ordered cell, the interfaces are undoped, and the atoms don't vibrate. Whether a layer could be grown, or would relax its strain, separate or take another structure, is untested. Each bulk layer keeps a centre of inversion, so a ferroelectric is calculated unpolarised. The superlattice's free planes can polarise. In five junctions with a titanate, barring their moves in the plane changed the r²SCAN line-up by up to 0.05 eV. Relaxed in the DFT code's r²SCAN, eleven alloys' lattice constants lay from 0.1% below to 0.8% above the interpolated ones, so an alloy's strains can be out by that much. Two B cations in equal amounts are in rock-salt order, whose gap may be far from a random alloy's. The layers share an AO plane at one interface and a BO₂ plane at the other, and the barriers are the mean of the two. Those planes leave no charge even where the cations' valences differ, so any electron gas is left out.", "definitions": "The barrier for electrons is the second layer's conduction edge less the first's, and that for holes is the first's valence edge less the second's. Of the four methods, the last is the result, and the only one that the check against measurements speaks of. The substrate only sets the lattice in the plane. Strain is positive under tension, against a lattice that in an alloy is interpolated linearly between calculated ones.", "barriers_from_the_first_layer_into_the_second_eV": {"r²SCAN": {"electrons": 0.362, "holes": -0.128}, "HSE06": {"electrons": 0.521, "holes": -0.347}, "dielectric-dependent hybrid": {"electrons": 0.446, "holes": -0.375}, "that hybrid with spin–orbit coupling": {"electrons": 0.556, "holes": -0.383}}, "calculated_alignment": "staggered (type II)", "layers": [{"material": "KTaO₃", "is_an_ordered_model_of_an_alloy": false, "strains_along_the_cell_vectors_in_the_plane_percent": [2.73, 2.73], "principal_strains_in_the_plane_percent": [2.73, 2.73], "strain_along_the_growth_percent": -0.9, "mean_bonds_A": {"Ta–O": 2.025}, "mean_B_O_B_angles_degrees": {"in the plane": 180.0, "across the plane": 180.0}, "electronic_permittivity_r2scan": 5.0, "share_of_exact_exchange": 0.2, "orbitals_of_the_edges_r2scan": {"valence": {"O 2p": 1.0}, "conduction": {"Ta 5d": 1.0}}, "gap_eV": {"r²SCAN": 2.429, "HSE06": 3.367, "dielectric-dependent hybrid": 3.678, "that hybrid with spin–orbit coupling": 3.545}, "structure_before_relaxing_A": {"symbols": ["O", "O", "O", "O", "O", "O", "O", "O", "O", "O", "O", "O", "Ta", "Ta", "Ta", "Ta", "K", "K", "K", "K"], "cell": [[5.797, 0.0, 0.0], [0.0, 5.797, 0.0], [0.0, 0.0, 7.85212]], "positions": [[1.304325, 1.594175, -0.196313], [4.202825, 1.304325, 0.196313], [1.594175, 4.492675, -0.196313], [4.492675, 4.202825, 0.196313], [0.289835, 0.0, 1.96303], [2.608665, 2.8985, 1.96303], [1.304325, 1.594175, 4.122373], [4.202825, 1.304325, 3.729747], [1.594175, 4.492675, 4.122373], [4.492675, 4.202825, 3.729747], [-0.289835, 0.0, 5.88909], [3.188335, 2.8985, 5.88909], [0.0, 0.0, 0.0], [2.8985, 2.8985, 0.0], [0.0, 0.0, 3.92606], [2.8985, 2.8985, 3.92606], [2.8985, 0.0, 1.96303], [0.0, 2.8985, 1.96303], [2.8985, 0.0, 5.88909], [0.0, 2.8985, 5.88909]]}, "structure_after_relaxing_A": {"symbols": ["O", "O", "O", "O", "O", "O", "O", "O", "O", "O", "O", "O", "Ta", "Ta", "Ta", "Ta", "K", "K", "K", "K"], "cell": [[5.797, 0.0, 0.0], [0.0, 5.797, 0.0], [0.0, 0.0, 7.907867]], "positions": [[1.449407, 1.449094, 7.908088], [4.347907, 1.449406, -0.000222], [1.449093, 4.347594, 7.908088], [4.347593, 4.347906, -0.000222], [-8.1e-05, 0.000117, 1.976967], [2.898581, 2.898617, 1.976967], [1.449407, 1.449094, 3.953712], [4.347907, 1.449406, 3.954155], [1.449093, 4.347594, 3.953712], [4.347593, 4.347906, 3.954155], [5.797081, -0.000117, 5.9309], [2.898419, 2.898383, 5.9309], [-0.0, 0.0, 0.0], [2.8985, 2.8985, 0.0], [-0.0, 0.0, 3.953933], [2.8985, 2.8985, 3.953933], [2.898757, 0.00033, 1.976967], [-0.000257, 2.89883, 1.976967], [2.898243, -0.00033, 5.9309], [0.000257, 2.89817, 5.9309]]}}, {"material": "Ba₀.₅Pb₀.₅Hf₀.₇₅Ti₀.₂₅O₃", "is_an_ordered_model_of_an_alloy": true, "strains_along_the_cell_vectors_in_the_plane_percent": [0.0, 0.0], "principal_strains_in_the_plane_percent": [0.0, 0.0], "strain_along_the_growth_percent": 0.66, "mean_bonds_A": {"Hf–O": 2.084, "Ti–O": 1.997}, "mean_B_O_B_angles_degrees": {"in the plane": 171.1, "across the plane": 171.4}, "electronic_permittivity_r2scan": 5.34, "share_of_exact_exchange": 0.187, "orbitals_of_the_edges_r2scan": {"valence": {"O 2p": 0.785, "Pb 6s": 0.205, "Pb 6p": 0.007}, "conduction": {"O 2p": 0.017, "Hf 5d": 0.2, "Ti 3d": 0.761, "Pb 6p": 0.017}}, "gap_eV": {"r²SCAN": 2.663, "HSE06": 3.542, "dielectric-dependent hybrid": 3.749, "that hybrid with spin–orbit coupling": 3.719}, "structure_before_relaxing_A": {"symbols": ["O", "O", "O", "O", "O", "O", "O", "O", "O", "O", "O", "O", "Hf", "Hf", "Hf", "Ti", "Ba", "Pb", "Ba", "Pb"], "cell": [[5.797, 0.0, 0.0], [0.0, 5.797, 0.0], [0.0, 0.0, 8.198]], "positions": [[1.304325, 1.594175, -0.204955], [4.202825, 1.304325, 0.204955], [1.594175, 4.492675, -0.204955], [4.492675, 4.202825, 0.204955], [0.289843, 0.0, 2.0495], [2.608657, 2.8985, 2.0495], [1.304325, 1.594175, 4.303955], [4.202825, 1.304325, 3.894045], [1.594175, 4.492675, 4.303955], [4.492675, 4.202825, 3.894045], [-0.289843, 0.0, 6.1485], [3.188343, 2.8985, 6.1485], [0.0, 0.0, 0.0], [2.8985, 2.8985, 0.0], [0.0, 0.0, 4.099], [2.8985, 2.8985, 4.099], [2.8985, 0.0, 2.0495], [0.0, 2.8985, 2.0495], [2.8985, 0.0, 6.1485], [0.0, 2.8985, 6.1485]]}, "structure_after_relaxing_A": {"symbols": ["O", "O", "O", "O", "O", "O", "O", "O", "O", "O", "O", "O", "Hf", "Hf", "Hf", "Ti", "Ba", "Pb", "Ba", "Pb"], "cell": [[5.797, 0.0, 0.0], [0.0, 5.797, 0.0], [-0.024311, -0.013668, 8.252493]], "positions": [[1.244168, 1.621052, 8.170728], [4.155838, 1.261975, -0.021635], [1.616851, 4.521357, 8.274128], [4.52852, 4.16228, 0.081765], [0.047537, 0.142114, 2.074516], [2.750042, 2.832163, 2.12777], [1.494128, 1.464734, 4.192885], [4.314079, 1.501695, 4.142272], [1.458609, 4.281637, 4.110221], [4.27856, 4.318598, 4.059608], [5.725151, -0.155782, 6.177977], [3.022646, 2.951169, 6.124723], [0.0, -0.0, -0.0], [2.8985, 2.8985, -0.0], [-0.012156, -0.006834, 4.126247], [2.886344, 2.891666, 4.126247], [2.92367, -0.022113, 2.108366], [0.197547, 2.791001, 2.123924], [2.849019, 0.008445, 6.144127], [-0.221858, 2.992331, 6.128569]]}}], "superlattice": {"thicknesses_A": {"Ba₀.₅Pb₀.₅Hf₀.₇₅Ti₀.₂₅O₃": 22.7, "KTaO₃": 25.7}, "atoms_held": [1, 3, 6, 8, 11, 14, 17, 20, 23, 26, 29, 31, 34, 36, 39, 42, 45, 48, 51, 53, 56, 59, 63, 66, 70, 73, 76, 79, 82, 85, 89, 92, 95, 98, 102, 105, 108, 111, 115, 118], "structure_before_relaxing_A": {"symbols": ["O", "O", "O", "O", "O", "O", "O", "O", "O", "O", "O", "O", "O", "O", "O", "O", "O", "O", "O", "O", "O", "O", "O", "O", "O", "O", "O", "O", "O", "O", "O", "O", "O", "Hf", "Hf", "Hf", "Hf", "Hf", "Hf", "Hf", "Hf", "Ti", "Ti", "Ti", "Ba", "Ba", "Ba", "Pb", "Pb", "Pb", "Ba", "Ba", "Pb", "Pb", "Pb", "O", "O", "O", "O", "O", "O", "O", "O", "O", "O", "O", "O", "O", "O", "O", "O", "O", "O", "O", "O", "O", "O", "O", "O", "O", "O", "O", "O", "O", "O", "O", "O", "O", "O", "O", "O", "O", "O", "O", "Ta", "Ta", "Ta", "Ta", "Ta", "Ta", "Ta", "Ta", "Ta", "Ta", "Ta", "Ta", "Ta", "K", "K", "K", "K", "K", "K", "K", "K", "K", "K", "K", "K", "K"], "cell": [[5.797, 0.0, 0.0], [0.0, 5.797, 0.0], [-0.066855, -0.037587, 48.394924]], "positions": [[1.201624, 1.597133, 48.313158], [1.244168, 1.621052, 8.170728], [1.219857, 1.607384, 16.423221], [4.131527, 1.248307, 8.230858], [4.107216, 1.234639, 16.483351], [1.641162, 4.535025, 0.021635], [1.616851, 4.521357, 8.274128], [1.59254, 4.507689, 16.526621], [4.504209, 4.148612, 8.334258], [4.479898, 4.134944, 16.586751], [0.047537, 0.142114, 2.074516], [0.023226, 0.128446, 10.327009], [-0.001085, 0.114778, 18.579502], [2.750042, 2.832163, 2.12777], [2.725731, 2.818495, 10.380263], [2.70142, 2.804827, 18.632756], [1.494128, 1.464734, 4.192885], [1.469817, 1.451066, 12.445378], [1.445506, 1.437398, 20.697871], [4.314079, 1.501695, 4.142272], [4.289768, 1.488027, 12.394765], [4.265457, 1.474359, 20.647258], [1.458609, 4.281637, 4.110221], [1.434298, 4.267969, 12.362714], [1.409987, 4.254301, 20.615207], [4.27856, 4.318598, 4.059608], [4.254249, 4.30493, 12.312101], [4.229938, 4.291262, 20.564594], [5.725151, 5.641218, 6.177977], [5.70084, 5.62755, 14.43047], [3.022646, 2.951169, 6.124723], [2.998335, 2.937501, 14.377216], [2.974024, 2.923833, 22.629709], [0.0, -0.0, -0.0], [5.772689, 5.783332, 8.252493], [5.748378, 5.769664, 16.504986], [2.874189, 2.884832, 8.252493], [2.849878, 2.871164, 16.504986], [5.784844, 5.790166, 4.126247], [5.760533, 5.776498, 12.37874], [5.736222, 5.76283, 20.631233], [2.886344, 2.891666, 4.126247], [2.862033, 2.877998, 12.37874], [2.837722, 2.86433, 20.631233], [2.92367, 5.774887, 2.108366], [2.899359, 5.761219, 10.360859], [2.875048, 5.747551, 18.613352], [0.197547, 2.791001, 2.123924], [0.173236, 2.777333, 10.376417], [0.148925, 2.763665, 18.62891], [2.849019, 0.008445, 6.144127], [2.824708, -0.005223, 14.39662], [5.575142, 2.992331, 6.128569], [5.550831, 2.978663, 14.381062], [5.52652, 2.964995, 22.633555], [1.382552, 1.411507, 24.671544], [1.382552, 1.411507, 32.579411], [1.382552, 1.411507, 40.487278], [4.281052, 1.411819, 24.671101], [4.281052, 1.411819, 32.578968], [4.281052, 1.411819, 40.486835], [4.281052, 1.411819, 48.394702], [1.382238, 4.310007, 24.671544], [1.382238, 4.310007, 32.579411], [1.382238, 4.310007, 40.487278], [4.280738, 4.310319, 24.671101], [4.280738, 4.310319, 32.578968], [4.280738, 4.310319, 40.486835], [4.280738, 4.310319, 48.394702], [5.730064, 5.75953, 26.64829], [5.730064, 5.75953, 34.556157], [5.730064, 5.75953, 42.464024], [2.831726, 2.86103, 26.64829], [2.831726, 2.86103, 34.556157], [2.831726, 2.86103, 42.464024], [1.382552, 1.411507, 28.625035], [1.382552, 1.411507, 36.532902], [1.382552, 1.411507, 44.440769], [4.281052, 1.411819, 28.625478], [4.281052, 1.411819, 36.533345], [4.281052, 1.411819, 44.441212], [1.382238, 4.310007, 28.625035], [1.382238, 4.310007, 36.532902], [1.382238, 4.310007, 44.440769], [4.280738, 4.310319, 28.625478], [4.280738, 4.310319, 36.533345], [4.280738, 4.310319, 44.441212], [5.730226, 5.759296, 22.694356], [5.730226, 5.759296, 30.602223], [5.730226, 5.759296, 38.51009], [5.730226, 5.759296, 46.417957], [2.831564, 2.860796, 30.602223], [2.831564, 2.860796, 38.51009], [2.831564, 2.860796, 46.417957], [5.730145, 5.759413, 24.671323], [5.730145, 5.759413, 32.57919], [5.730145, 5.759413, 40.487057], [2.831645, 2.860913, 24.671323], [2.831645, 2.860913, 32.57919], [2.831645, 2.860913, 40.487057], [2.8985, 2.8985, 0.0], [5.730145, 5.759413, 28.625256], [5.730145, 5.759413, 36.533123], [5.730145, 5.759413, 44.44099], [2.831645, 2.860913, 28.625256], [2.831645, 2.860913, 36.533123], [2.831645, 2.860913, 44.44099], [2.831902, 5.759743, 26.64829], [2.831902, 5.759743, 34.556157], [2.831902, 5.759743, 42.464024], [5.729888, 2.861243, 26.64829], [5.729888, 2.861243, 34.556157], [5.729888, 2.861243, 42.464024], [2.831388, 5.759083, 22.694356], [2.831388, 5.759083, 30.602223], [2.831388, 5.759083, 38.51009], [2.831388, 5.759083, 46.417957], [5.730402, 2.860583, 30.602223], [5.730402, 2.860583, 38.51009], [5.730402, 2.860583, 46.417957]]}, "structure_after_relaxing_A": {"symbols": ["O", "O", "O", "O", "O", "O", "O", "O", "O", "O", "O", "O", "O", "O", "O", "O", "O", "O", "O", "O", "O", "O", "O", "O", "O", "O", "O", "O", "O", "O", "O", "O", "O", "Hf", "Hf", "Hf", "Hf", "Hf", "Hf", "Hf", "Hf", "Ti", "Ti", "Ti", "Ba", "Ba", "Ba", "Pb", "Pb", "Pb", "Ba", "Ba", "Pb", "Pb", "Pb", "O", "O", "O", "O", "O", "O", "O", "O", "O", "O", "O", "O", "O", "O", "O", "O", "O", "O", "O", "O", "O", "O", "O", "O", "O", "O", "O", "O", "O", "O", "O", "O", "O", "O", "O", "O", "O", "O", "O", "Ta", "Ta", "Ta", "Ta", "Ta", "Ta", "Ta", "Ta", "Ta", "Ta", "Ta", "Ta", "Ta", "K", "K", "K", "K", "K", "K", "K", "K", "K", "K", "K", "K", "K"], "cell": [[5.797, 0.0, 0.0], [0.0, 5.797, 0.0], [-0.066855, -0.037587, 48.394924]], "positions": [[1.365354, 1.463053, 48.519163], [1.244168, 1.621052, 8.170728], [1.30719, 1.520005, 16.439203], [4.131527, 1.248307, 8.230858], [4.152331, 1.25509, 16.509879], [1.451699, 4.304846, 0.123323], [1.616851, 4.521357, 8.274128], [1.606392, 4.494789, 16.512949], [4.504209, 4.148612, 8.334258], [4.503137, 4.10656, 16.544412], [-0.053782, 0.103295, 2.078415], [0.023226, 0.128446, 10.327009], [-0.0484, -0.117727, 18.603092], [2.769748, 2.862673, 2.102899], [2.725731, 2.818495, 10.380263], [2.984955, 2.875733, 18.652913], [1.365952, 1.516821, 4.124412], [1.469817, 1.451066, 12.445378], [1.506701, 1.447134, 20.607642], [4.199583, 1.467106, 4.142677], [4.289768, 1.488027, 12.394765], [4.355314, 1.482577, 20.6669], [1.41626, 4.307083, 4.085694], [1.434298, 4.267969, 12.362714], [1.502317, 4.269199, 20.622722], [4.212077, 4.319154, 4.127772], [4.254249, 4.30493, 12.312101], [4.375636, 4.232494, 20.6391], [5.776206, 5.8758, 6.168466], [5.70084, 5.62755, 14.43047], [2.731402, 2.895063, 6.108616], [2.998335, 2.937501, 14.377216], [2.966844, 2.876789, 22.684618], [-0.001338, -0.042215, 0.008889], [5.772689, 5.783332, 8.252493], [5.752044, 5.78444, 16.519875], [2.874189, 2.884832, 8.252493], [2.805681, 2.875219, 16.490112], [5.784052, 5.719226, 4.115848], [5.760533, 5.776498, 12.37874], [5.74373, 5.80233, 20.664241], [2.990299, 2.872206, 4.130405], [2.862033, 2.877998, 12.37874], [2.696999, 2.873711, 20.612762], [2.899781, 5.765616, 2.082237], [2.899359, 5.761219, 10.360859], [2.832762, 5.790261, 18.628835], [0.310019, 2.754171, 2.126185], [0.173236, 2.777333, 10.376417], [-0.364653, 3.006104, 18.668769], [2.895979, -0.034827, 6.151731], [2.824708, -0.005223, 14.39662], [6.049125, 2.721084, 6.082151], [5.550831, 2.978663, 14.381062], [5.358376, 2.895211, 22.490107], [1.416107, 1.432464, 24.659953], [1.382552, 1.411507, 32.579411], [1.408619, 1.434119, 40.486028], [4.321863, 1.393214, 24.64125], [4.281052, 1.411819, 32.578968], [4.297275, 1.381787, 40.483641], [4.176847, 1.41989, 48.462463], [1.410853, 4.286465, 24.669835], [1.382238, 4.310007, 32.579411], [1.402157, 4.277734, 40.486926], [4.328156, 4.326489, 24.651547], [4.280738, 4.310319, 32.578968], [4.304172, 4.329977, 40.48902], [4.194336, 4.272414, 48.500211], [5.758669, 5.786702, 26.648193], [5.730064, 5.75953, 34.556157], [5.744485, 5.784015, 42.453367], [2.864909, 2.877985, 26.630223], [2.831726, 2.86103, 34.556157], [2.845528, 2.874348, 42.465542], [1.414511, 1.43932, 28.616659], [1.382552, 1.411507, 36.532902], [1.402537, 1.432498, 44.431177], [4.255849, 1.432939, 28.621481], [4.281052, 1.411819, 36.533345], [4.232838, 1.427931, 44.439744], [1.358655, 4.331248, 28.618683], [1.382238, 4.310007, 36.532902], [1.344241, 4.313164, 44.431977], [4.312489, 4.337295, 28.617613], [4.280738, 4.310319, 36.533345], [4.289057, 4.319996, 44.436011], [5.795751, 5.740031, 22.728983], [5.736216, 5.781404, 30.599374], [5.730226, 5.759296, 38.51009], [5.721622, 5.79097, 46.364725], [2.836026, 2.881337, 30.596122], [2.831564, 2.860796, 38.51009], [2.802644, 2.873971, 46.443745], [5.59402, 5.760062, 24.666744], [5.730145, 5.759413, 32.57919], [5.569355, 5.75163, 40.490682], [2.656836, 2.860137, 24.645579], [2.831645, 2.860913, 32.57919], [2.673696, 2.852598, 40.484941], [2.930627, 2.873781, 0.004607], [5.731727, 5.600369, 28.621853], [5.730145, 5.759413, 36.533123], [5.713773, 5.584008, 44.439169], [2.832654, 2.702402, 28.612989], [2.831645, 2.860913, 36.533123], [2.81516, 2.696853, 44.426905], [2.798082, 5.712126, 26.645758], [2.831902, 5.759743, 34.556157], [2.776461, 5.707627, 42.458251], [5.683373, 2.814825, 26.644969], [5.729888, 2.861243, 34.556157], [5.676636, 2.804593, 42.459034], [2.787163, 5.765477, 22.642793], [2.832917, 5.716551, 30.612176], [2.831388, 5.759083, 38.51009], [2.815241, 5.701385, 46.40528], [5.731344, 2.816822, 30.612025], [5.730402, 2.860583, 38.51009], [5.731831, 2.78925, 46.424873]]}}, "run_times": ["r²SCAN relaxation of a strained layer in the DFT code, 4 runs (20 atoms): 20 to 206 s each on 16 vCPUs (AMD EPYC, Intel Xeon).", "r²SCAN bands and permittivity of a strained layer in the DFT code, 2 runs (20 atoms): 43 to 138 s each on 16 vCPUs (AMD EPYC).", "r²SCAN, HSE06, dielectric-dependent hybrid and spin–orbit levels of a strained layer in the DFT code, 2 runs (20 atoms): 99 to 241 s each on 16 vCPUs (AMD EPYC).", "r²SCAN relaxation of the superlattice (120 atoms): 588 s on 16 vCPUs (Intel Xeon)."]}